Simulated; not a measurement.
{"fragment": "Al(CH3)2", "formula": "AlC2H6", "covered_by": "Br*, 10 in the cell, or 7.2 a nm²", "face": "Al₃Ta(110)", "about": "Part of a network of reactions for the thermal atomic layer deposition of Al3Ta on itself. The slab was cut from the crystal at rev-vdW-DF2's lattice (a = 3.846, c = 8.550 Å), and is 8.1 Å thick, with its lowest 57% of atoms held and Al outermost. In rev-vdW-DF2 it had the lowest surface energy of 23 endings of 9 low-index faces that aren't polar, each in its smallest cell, at chemical potentials midway between those of the film's equilibria with its two neighbouring solids. In rev-vdW-DF2's tests of this slab with Cl, CO and an adatom, a finer k-mesh than the energies' moved an energy of adsorption by up to 0.01 eV (0.7%), a wider cell (where the site was the same) by 0.01 eV (0.6%), and more held layers by 0.04 eV (2.3%), where the percentages are of those energies' mean size.", "method": "Plane-wave PAW DFT in our DFT code. rev-vdW-DF2 made the structures and vibrations, from starts that learned potentials proposed, and r²SCAN+rVV10, optB88-vdW and RPBE are single points on those structures. optB88-vdW is close kin to rev-vdW-DF2, so their agreement shows little. RPBE has no dispersion, so it binds large fragments too weakly, to the slab and to each other. A star marks what is adsorbed. Energies are electronic, with no zero-point energy unless they say so. PET-MAD ran with D3 dispersion. The slab is Al66Ta18, with its lowest 48 atoms held, in a cell of 1.40 nm² by 27.5 Å, with a dipole correction. Its k-mesh is 2×2 shifted for structures and 3×3 for energies, which are extrapolated from a Gaussian smearing of 0.2 eV. Each energy had a search for lower electronic states. rev-vdW-DF2's also tested for a magnet, and the other methods have spin only where it found one. In a bond or a structure the slab's atoms are marked (s) and the layer's (l), and z is from the slab's highest atom under the layer alone. Atoms count as bonded within 1.22 times the sum of their covalent radii plus 0.1 Å, and hollows of different stacking aren't told apart. Wavenumbers are with the slab held still, so by the reduced mass the stretch of a bond to one of its atoms is too low, by up to about half where that atom is much the lighter. The layer is held still too, so the stretch of a heavy atom's bond to one of its light atoms can be several times too low. The layer's copies are spectators, and whatever the equation names is added to them. Every structure has that same count, which stay whole on the slab but are arranged anew, and its energy is taken against the layer alone, as its own search arranged it, which needn't be the lowest way. What is added can squeeze the spectators into the rest of a small cell, which can cost more than on a wide face at this coverage. Only a metal atom that is added, bare or in a complex, may bond to spectators, and not if one of its ligands is their like. Any other bond to one counts as another species, and so as another step. Whether such a layer would form, or last at a process's temperature, isn't tested here.", "the_layer_alone_in_rev-vdW-DF2": {"copies_by_their_bonds": {"Br to 2 Al": 8, "Br to 2 Al and 1 Ta": 1, "Br to 1 Al": 1}, "it_rebuilds_the_face": "It moves atoms of the slab by up to about 1.6 Å."}, "known_errors": ["Against 9 binding energies of H, O and small molecules on Ru, Rh and Ir, derived from measurements, the mean absolute error was 0.33 eV (29% of the mean size) in rev-vdW-DF2, 0.49 (43%) in r²SCAN+rVV10, 0.33 (29%) in optB88-vdW and 0.29 (25%) in RPBE. In rev-vdW-DF2, all of them were too strong. RPBE's error is mostly that of NH₃ and two alkanes, which it binds too weakly or not at all. In rev-vdW-DF2, 7 differences between them of over 0.2 eV (0.61 on average) were 25% off, and 100% had the right sign. So rev-vdW-DF2 missed our pass mark (0.2 eV and 25%, with differences under 50% off and 85% right in sign). Trends between faces are barely tested. No measured case had a halogen, a precursor or a large ligand, or was on Mo or a compound.", "In all 26 whole reactions that were checked against tabulated enthalpies (of metal halides, carbonyls and RuO₄), all four methods put the way from the gaseous precursor to the film too far uphill, by a mean 1.6 to 1.9 eV a molecule (47% to 57% of the mean size). Their spread doesn't show this error, and how it's shared among the steps is unknown.", "That check is of clean faces. Among spectators only two values were checked, water's binding among O on Ru and CO's barrier to burning among O on Rh (with 0.44 of a layer, against the measured 0.5), and the mean absolute error was 0.18 eV (20% of the mean size) in rev-vdW-DF2, 0.33 (37%) in r²SCAN+rVV10, 0.18 (21%) in optB88-vdW and 0.27 (30%) in RPBE. These are too few for a pass.", "A lower arrangement may exist. A fragment that is no step's reactant has seldom had such a start.", "Of 161 random states and tops on covered faces, a search twice as long from another seed found one lower by over 0.1 eV for 29 (18%), by 1.12 eV at most, and only a higher one for 25. It found one for 1 of the 2 that had none.", "In 14 random cases with no spin in the narrower cells, VASP's r²SCAN+rVV10 gave the saddles' heights over their two ends within 0.008 eV of this program's on average (1.0% of their mean size), and 0.04 eV at worst."], "search": "The learned potential PET-MAD relaxed 124 starts, and then 80 changes to the lowest. Some were set aside, as a spectator rose out of contact with the slab (16 starts); one of the slab's atoms left its site (14 starts); it broke up (4 starts). Another learned potential relaxed the lowest again. DFT relaxed 5 of the proposed structures.", "reaction": "Al(solid) + 2 CH4(g) → Al(CH3)2* + H2(g)", "its_energy_eV": {"covered": {"rev-vdW-DF2": 0.11, "r²SCAN+rVV10": 0.13, "optB88-vdW": -0.15, "RPBE": 0.62, "range": "0.77 eV, 305% of their mean size (0.28 eV without RPBE)", "signs": "differ"}, "clean": {"rev-vdW-DF2": 0.68, "r²SCAN+rVV10": 0.72, "optB88-vdW": 0.55, "RPBE": 1.28}}, "rise_from_the_clean_face_eV": {"rev-vdW-DF2": -0.57, "r²SCAN+rVV10": -0.59, "optB88-vdW": -0.7, "RPBE": -0.65, "range": "0.13 eV, 21% of their mean size (0.13 eV without RPBE)", "signs": "agree"}, "in_rev-vdW-DF2": {"bonded": "it lies clear of the slab; Al to a spectator's Br (×2)", "bonded_on_the_clean_face": "Al to 4 Al and 1 Ta", "bonds_to_the_slab_Å": "none, and the nearest contact is 3.97 Å", "own_bonds_Å": {"Al1–C2": 1.95, "C2–H3": 1.1, "C2–H4": 1.1, "C2–H5": 1.1, "Al1–C6": 1.95, "C6–H7": 1.1, "C6–H8": 1.1, "C6–H9": 1.1}, "bader_charge_e": 0.81, "bader_charges_e": {"Al1": 2.24, "C2": -0.72, "H3": -0.0, "H4": -0.0, "H5": 0.0, "C6": -0.73, "H7": -0.0, "H8": -0.0, "H9": 0.01}, "work_function_eV": {"the_layer_alone": 5.25, "with_it": 4.96}, "wavenumbers_cm-1": "54 83 94 102 116 117 128 221 227 563 598 612 673 704 712 1183 1186 1394 1396 1400 1407 2930 2931 2998 3001 3014 3026", "to_the_nearest_spectators_Å": ["Al1–Br(l) 2.48", "Al1–Br(l) 2.48", "H9–Br(l) 2.87"], "structure_Å": "Al1 0.00 0.00 3.25; C2 0.16 1.48 4.51; H3 1.02 1.33 5.19; H4 -0.74 1.56 5.14; H5 0.31 2.45 4.00; C6 -0.19 -1.89 3.65; H7 -1.08 -2.08 4.28; H8 0.68 -2.28 4.20; H9 -0.30 -2.50 2.74; Br(l) -1.77 0.69 1.65; Br(l) 1.88 0.29 1.66; Br(l) 0.00 -4.89 1.19"}, "notes": ["Al(CH3)2* is bound differently on the clean face (Al to 4 Al and 1 Ta), so the two faces' values are of unlike states."], "notes_on_the_results": {"doubts": ["Al(CH3)2*, with the layer, moves an atom of the slab by about 1.58 Å, so it doesn't simply lie on the face as that was cut."]}, "run_times": ["a search for a fragment's layers with the learned potential PET-MAD (100 atoms): 2,437 s on 16 vCPUs (AMD EPYC).", "anneals by molecular dynamics, and relaxations with a learned potential, and not DFT (94 atoms): 85 s on one shared H100.", "relaxations with a learned potential, and not DFT, 2 runs (94 to 103 atoms): 1 s each on one shared H100.", "rev-vdW-DF2 relaxation of a slab in our DFT code, 9 runs (94 to 103 atoms): 61 to 335 s each on 16 vCPUs (AMD EPYC).", "rev-vdW-DF2 single point on a slab in our DFT code, with a search for lower electronic states, 4 runs (94 to 103 atoms): 32 to 289 s each on 16 vCPUs (AMD EPYC).", "a search for a fragment's poses with the learned potential PET-MAD (93 atoms): 493 s on 16 vCPUs (Intel Xeon).", "a search for a fragment's poses among spectators with the learned potential PET-MAD (103 atoms): 763 s on 16 vCPUs (AMD EPYC).", "r²SCAN+rVV10 single point on a slab in our DFT code, with a search for lower electronic states, 2 runs (94 to 103 atoms): 236 to 260 s each on 16 vCPUs (Intel Xeon).", "optB88-vdW single point on a slab in our DFT code, with a search for lower electronic states, 2 runs (94 to 103 atoms): 83 to 147 s each on 16 vCPUs (Intel Xeon).", "RPBE single point on a slab in our DFT code, with a search for lower electronic states, 2 runs (94 to 103 atoms): 43 to 56 s each on 16 vCPUs (AMD EPYC, Intel Xeon).", "rev-vdW-DF2 force constants of an adsorbate by finite differences in our DFT code, 2 runs (103 atoms): 497 to 596 s each on 16 vCPUs (AMD EPYC)."]}